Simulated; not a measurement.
{"title": "Co-reactant's ligand exchange, on hydroxylated monoclinic ZrO₂(-111), with 4.5 bridging OH per nm²: first Zr(NEtMe)₄ binds at O–H and loses NEtMe as HNEtMe; then the grafted group loses NEtMe as HNEtMe to another O–H; and in this step H₂O replaces the grafted group's NEtMe with OH, releasing HNEtMe", "sort": "co-reactant's ligand exchange", "process": "Steps of this sort occur in a co-reactant's half-cycle of atomic layer deposition. These molecules and this surface are one of many combinations that were calculated for comparison, and need not be a working process.", "equation": "(O)₂Zr(NEtMe)₂* + H₂O → (O)₂Zr(NEtMe)(OH)* + HNEtMe", "notation": "A star marks what is bound to the surface. The atoms before a grafted atom count the surface's hydrogens that its ligands have taken, and it may be bonded to more. NEtMe is ethylmethylamido.", "surface": "hydroxylated monoclinic ZrO₂(-111), with 4.5 bridging OH per nm², carrying the product of O–H* + Zr(NEtMe)₄ → O–Zr(NEtMe)₃* + HNEtMe, and then of O–H* + O–Zr(NEtMe)₃* → (O)₂Zr(NEtMe)₂* + HNEtMe. As first prepared, its Zr atom was bonded to four O of the face's own", "molecules": ["Zr(NEtMe)₄, tetrakis(ethylmethylamido)zirconium (TEMAZ)", "H₂O, water", "HNEtMe, ethylmethylamine"], "series": [{"series": "on hydroxylated monoclinic ZrO₂(-111), with 4.5 bridging OH per nm²: first ZrL₄ binds at O–H and loses L as HL; then the grafted group loses L as HL to another O–H; and in this step H₂O replaces the grafted group's L with OH, releasing HL", "what_changes": "the ligand L", "here": "NEtMe"}, {"series": "on hydroxylated monoclinic ZrO₂(-111), with 4.5 bridging OH per nm²: H₂O replaces one NEtMe of grafted Zr(NEtMe)₄", "what_changes": "the number of ligands lost to the surface before", "here": 2}], "method": {"slab": "The slab was cut from the bulk crystal, with 3 trilayers, of which the lowest is held. Water was split on it, at places that were sought with the learned potential PET-MAD and ranked in r²SCAN+rVV10. Its back has the same ending, which is held too. The cell has r²SCAN+rVV10's own lattice constants. Every OH bridges two Zr, whereas half of those on the like face of HfO₂ are terminal, so the two differ in their sites as well as their cation. For this record DFT relaxed all but the 45 held atoms of the slab's 149 (Zr₃₇C₆H₂₆N₂O₇₈), in a periodic cell of 11.97 by 12.18 Å at 114° (1.33 nm²) that is 27.5 Å high.", "dft": "Plane-wave PAW DFT in our DFT code, with a cutoff of 540 eV (around which the plane waves fade out), the Γ point alone, Gaussian smearing of 0.01 eV and a dipole correction. Each gas is one molecule in a box, at the same cutoff. Structures were converged on r²SCAN+rVV10's own forces, to 0.03 eV/Å unless a doubt says otherwise, by our optimiser, in which a learned potential only chooses the next point. Each energy is then a single point with a search for lower electronic states, magnetic ones included. The values in HSE06-D3(BJ), rev-vdW-DF2, RPBE and ωB97M-V are such single points on r²SCAN+rVV10's structures, and not those methods' own minima or saddles. RPBE has no dispersion term, so can put a state that dispersion binds, as it does a large adsorbed molecule, far too high.", "search": "Paths were searched with the potential PET-MAD (PET-MAD-S 1.6, learned from r²SCAN without spin), with D3(BJ) added. From 3 choices of reacting atoms it relaxed 236 poses with the bonds half made, tried to climb from 31 of them to saddles, and drove the bonds from 20 other starts, and found 47 paths, repeats included. The choices were of these sorts: at the grafted Zr, with the molecule's hydrogen going straight to the NEtMe; at the grafted Zr, with the molecule's proton passed on by an OH bonded to two Zr. A second learned potential made 143 further searches for saddles and relaxed 200 poses of the adsorbed gas. 6 of the lowest paths were then tried in DFT. The record gives one that runs downhill from the gas if there is one, and otherwise the lowest, preferring those without side reactions. Each saddle has a negative curvature in DFT, and was followed down on both sides. A lower path, or another reaction altogether, may exist. Any barrier between the gas and the path's start wasn't searched for in DFT.", "zero_point_terms": "They are harmonic, from the vibrations of 16 atoms at and around the reacting bonds, with all the others held. Each is for r²SCAN+rVV10's own states, and needn't suit a method whose value is between others. None is given for a value whose free molecule isn't wholly among those atoms.", "warnings": "The optimiser's points go through the program's interface for dynamics, which can warn of a trajectory's energy whenever the search jumps to an unrelated structure. A real change of electronic state at a given structure shows against its single point, and is then listed as a doubt."}, "known_errors": ["This sort of step missed our check against measurements. Against 4 measured apparent activation energies, of silanes with silica's OH and of water with Al–CH₃, with zero-point terms added, r²SCAN+rVV10 was off by 0.27 eV on average (31% of their mean size), and too low in 2. On the same structures the error was 0.26 eV (30%) in HSE06-D3(BJ), 0.28 eV (33%) in rev-vdW-DF2, 0.48 eV (56%) in RPBE. Of 5 differences over 0.3 eV between those cases, r²SCAN+rVV10 had the right sign in 3, and was off by 0.45 eV (55%) on average. One reference was measured in supercritical CO₂, and one is our slope through two measured rates. No barrier of a metal precursor, or on a nitride, was checked. As a rough test of energies, one molecule's ligand exchanges in r²SCAN+rVV10 released this share of a whole cycle's measured heat, which includes the film's condensation: 72% for Al₂O₃.", "In 97 random steps of this kind, searched with one potential, a second search with twice the tries found a path more than 0.1 eV lower, or one with no barrier, in 16, where barriers averaged 0.9 eV. Three slower ones hadn't ended, and neither search can find a mechanism that wasn't among its routes.", "On our structures, mostly of non-metals, VASP's single points repeated 133 of r²SCAN+rVV10's barriers to 0.008 eV on average (1% of their mean size), and 159 reaction energies to 0.012 eV (1%). A finer k-mesh moved such values by under 0.01 eV on average (under 1%), and by 0.17 eV at most.", "Energies are electronic ones, extrapolated to no smearing, with no zero-point, thermal or entropy terms and no spin–orbit coupling. They hold for this slab and coverage, and the slab's size wasn't varied for this case."], "doubts": ["Some of these results are doubtful; see the notes after them."], "reacting_bonds": {"site_and_mechanism": "at the grafted Zr, with the molecule's proton passed on by an OH bonded to two Zr", "bonds_to_form": ["Zr125–O150", "H151–O120", "H123–N128"], "bonds_to_break": ["O150–H151", "O120–H123"], "bonds_free_to_break_or_stay": ["Zr125–N128"]}, "outcome": "Three saddles were found on the path. The path's largest rise is from intermediate 2 to the products apart.", "values": [{"quantity": "barrier", "definition": "The energy of saddle 3 less that of intermediate 2. It's the path's largest rise from a minimum to a later saddle. In RPBE, another of the path's saddles or minima gives a larger value, which is the one given.", "eV": {"r²SCAN+rVV10": 0.24, "HSE06-D3(BJ)": 0.3, "rev-vdW-DF2": 0.22, "RPBE": 0.35, "ωB97M-V": 0.29}, "agreement": "The slab's 4 methods with dispersion span 0.08 eV, or 33% of r²SCAN+rVV10's value.", "zero_point_term_to_add_eV": {"r²SCAN+rVV10": -0.01}}, {"quantity": "saddle's energy from the gas", "definition": "The energy of saddle 2 less that of the reactants apart. It's negative where the saddle lies below the gas's level.", "eV": {"r²SCAN+rVV10": -1.25, "HSE06-D3(BJ)": -1.12, "rev-vdW-DF2": -1.06, "RPBE": -0.27, "ωB97M-V": -1.16}, "agreement": "The slab's 4 methods with dispersion agree on the sign, and span 0.19 eV, or 15% of r²SCAN+rVV10's value. RPBE, without dispersion, has the same sign as r²SCAN+rVV10.", "zero_point_term_to_add_eV": {"r²SCAN+rVV10": 0.01}}, {"quantity": "reverse barrier", "definition": "The energy of saddle 2 less that of intermediate 2. It's the largest such rise on the way back from the path's end.", "eV": {"r²SCAN+rVV10": 0.28, "HSE06-D3(BJ)": 0.34, "rev-vdW-DF2": 0.27, "RPBE": 0.3, "ωB97M-V": 0.39}, "agreement": "The slab's 4 methods with dispersion span 0.12 eV, or 43% of r²SCAN+rVV10's value.", "zero_point_term_to_add_eV": {"r²SCAN+rVV10": -0.13}}, {"quantity": "largest rise", "definition": "Each method's own largest rise from one state to a later one, between the reactants and the products, among the states that it calculated. In r²SCAN+rVV10 it's from intermediate 2 to the products apart.", "eV": {"r²SCAN+rVV10": 2.19, "HSE06-D3(BJ)": 2.28, "rev-vdW-DF2": 2.04, "RPBE": 1.09, "ωB97M-V": 2.29}, "agreement": "The slab's 4 methods with dispersion span 0.25 eV, or 11% of r²SCAN+rVV10's value."}, {"quantity": "adsorption energy", "definition": "The energy of the adsorbed complex less that of the reactants apart. It's negative where the gas binds, before it reacts. Only places near the reacting sites were searched.", "eV": {"r²SCAN+rVV10": -1.43, "HSE06-D3(BJ)": -1.34, "rev-vdW-DF2": -1.24, "RPBE": -0.59, "ωB97M-V": -1.42}, "agreement": "The slab's 4 methods with dispersion agree on the sign, and span 0.19 eV, or 13% of r²SCAN+rVV10's value. RPBE, without dispersion, has the same sign as r²SCAN+rVV10.", "zero_point_term_to_add_eV": {"r²SCAN+rVV10": 0.11}}, {"quantity": "reaction energy", "definition": "The energy of the products apart less that of the reactants apart. It's negative where the step releases energy. The surface after was relaxed from this path's end, and may not be in its lowest form.", "eV": {"r²SCAN+rVV10": 0.66, "HSE06-D3(BJ)": 0.82, "rev-vdW-DF2": 0.71, "RPBE": 0.47, "ωB97M-V": 0.74}, "agreement": "The slab's 4 methods with dispersion agree on the sign, and span 0.16 eV, or 24% of r²SCAN+rVV10's value. RPBE, without dispersion, has the same sign as r²SCAN+rVV10."}, {"quantity": "reaction energy to the lowest product found", "definition": "The same equation's energy, to the lowest product of a separate search over sites and conformers, which a learned potential proposed and DFT relaxed. No path to that product was calculated. This case's series take this value. Its route or site, before it relaxed: with the Zr set on three O of the face's, in a search over the places beside its anchor. In it O96 is bonded to Zr92, Zr102 and Zr99; Zr105 is bonded to O84, O110, O115, O150, O112, O108 and O85; O108 is bonded to Zr98, Zr102 and Zr105; Zr125 is bonded to O118, O115, N128, O150 and O120; O150 is bonded to H152, Zr105 and Zr125.", "eV": {"r²SCAN+rVV10": -0.62, "HSE06-D3(BJ)": -0.39, "rev-vdW-DF2": -0.6, "RPBE": -1.28, "ωB97M-V": -0.61}, "agreement": "The slab's 4 methods with dispersion agree on the sign, and span 0.23 eV, or 37% of r²SCAN+rVV10's value. RPBE, without dispersion, has the same sign as r²SCAN+rVV10."}, {"quantity": "reaction energy before anything leaves", "definition": "The energy of the path's end less that of the reactants apart.", "eV": {"r²SCAN+rVV10": -1.32, "HSE06-D3(BJ)": -1.19, "rev-vdW-DF2": -1.13, "RPBE": -0.45, "ωB97M-V": -1.29}, "agreement": "The slab's 4 methods with dispersion agree on the sign, and span 0.19 eV, or 14% of r²SCAN+rVV10's value. RPBE, without dispersion, has the same sign as r²SCAN+rVV10.", "zero_point_term_to_add_eV": {"r²SCAN+rVV10": 0.15}}, {"quantity": "desorption energy of what leaves", "definition": "The energy of the products apart less that of the path's end. It includes the surface's relaxation afterwards, and no barrier to it was searched for.", "eV": {"r²SCAN+rVV10": 1.98, "HSE06-D3(BJ)": 2.0, "rev-vdW-DF2": 1.84, "RPBE": 0.92, "ωB97M-V": 2.03}, "agreement": "The slab's 4 methods with dispersion agree on the sign, and span 0.19 eV, or 10% of r²SCAN+rVV10's value. RPBE, without dispersion, has the same sign as r²SCAN+rVV10."}], "rate_constants": {"about": "log₁₀ of rates in s⁻¹ over one saddle at one site, by harmonic transition-state theory. Each takes its method's energies, and r²SCAN+rVV10's quantum vibrations of the atoms that the zero-point terms cover, with those under 50 cm⁻¹ raised to that. The spread is that of the methods with dispersion. It isn't the whole error, since tunnelling, other paths, anharmonic motion and the other atoms' entropy are left out. None is given where a barrier is too low for the theory, or from a molecule that the method binds by under 3kT. They haven't been checked against measurements, and aren't rates of growth or etching.", "tables": [{"of": "Backwards from intermediate 2 over saddle 2. The molecule can desorb instead, so this doesn't rank gases by how readily they react.", "rates": [{"celsius": 100, "log10_per_second": {"r²SCAN+rVV10": 10.5, "HSE06-D3(BJ)": 9.8, "rev-vdW-DF2": 10.8, "RPBE": 10.3, "ωB97M-V": 9.1}, "spread_in_decades": 1.7}, {"celsius": 200, "log10_per_second": {"r²SCAN+rVV10": 11.0, "HSE06-D3(BJ)": 10.4, "rev-vdW-DF2": 11.2, "RPBE": 10.8, "ωB97M-V": 9.9}, "spread_in_decades": 1.3}, {"celsius": 300, "log10_per_second": {"r²SCAN+rVV10": 11.3, "HSE06-D3(BJ)": 10.9, "rev-vdW-DF2": 11.5, "RPBE": 11.2, "ωB97M-V": 10.4}, "spread_in_decades": 1.1}, {"celsius": 400, "log10_per_second": {"r²SCAN+rVV10": 11.6, "HSE06-D3(BJ)": 11.2, "rev-vdW-DF2": 11.7, "RPBE": 11.4, "ωB97M-V": 10.8}, "spread_in_decades": 0.9}]}]}, "notes": ["The search met a form of the surface 0.07 eV below the one that it began from, and energies count from the lower. A state that doesn't share that form may be too high by about as much."], "states": {"about": "All of these are r²SCAN+rVV10's, unless a key names another method. An atom's number is its place in the cell, and a bonded neighbour is any atom within about 1.3 times the sum of the covalent radii, which at a saddle can be a mere contact. Energies count from the surface before the step, with any arriving gas far away. An imaginary wavenumber is from DFT's curvature along a direction that the optimiser's model gave, so its size is a lower limit. Stiff vibrations are the harmonic ones above 1300 cm⁻¹, of the atoms around the reacting bonds alone. A slab's gap and edges are those of the whole thin slab at its k-points, surface states and underside included, so they aren't the material's own. Where a molecule has no bound empty level, its LUMO is a state of its box. The dipole is the whole cell's, and is positive where its positive end is on top.", "in_order": [{"state": "the surface before the step", "is": "a minimum", "lengths_Å": {"H123–N128": 3.3, "O120–H123": 0.97, "Zr125–N128": 2.05}, "stiff_vibrations_per_cm": [3702], "bonded_neighbours_Å": {"O120": "H123 0.97, Zr99 2.02", "H123": "O120 0.97", "Zr125": "O118 1.94, O115 2.05, O96 2.46, O108 2.53, N128 2.05, N140 2.27", "N128": "C129 1.45, C127 1.46, Zr125 2.05"}, "bader_charges_e": {"O120": -1.24, "H123": 0.57, "Zr125": 2.48, "N128": -1.25}, "gap_eV": {"r²SCAN+rVV10": 2.97, "HSE06-D3(BJ)": 3.92}, "band_edges_from_the_vacuum_eV": {"r²SCAN+rVV10": {"highest_filled": -5.24, "lowest_empty": -2.27}, "HSE06-D3(BJ)": {"highest_filled": -5.83, "lowest_empty": -1.91}}, "dipole_e_Å": -0.12}, {"state": "the arriving gas", "is": "a molecule of H₂O", "lengths_Å": {"O150–H151": 0.96}, "stiff_vibrations_per_cm": [1642, 3811, 3913], "bonded_neighbours_Å": {"O150": "H151 0.96, H152 0.96", "H151": "O150 0.96"}, "bader_charges_e": {"O150": -1.13, "H151": 0.57}, "homo_lumo_gap_eV": {"r²SCAN+rVV10": 7.22, "HSE06-D3(BJ)": 7.97}}, {"state": "the adsorbed complex", "is": "a minimum off the path, the lowest that was found with the gas whole, which may lie at another site", "energy_eV": -1.43, "lengths_Å": {"O150–H151": 1.01, "O150–Zr104": 2.3, "H151–O120": 1.65}, "stiff_vibrations_per_cm": [1641, 2922, 3687, 3757], "bonded_neighbours_Å": {"Zr104": "O83 2.05, O113 2.18, O109 2.18, O106 2.18, O116 2.20, O87 2.21, O150 2.30", "O120": "H123 0.97, Zr99 2.07", "O150": "H152 0.97, H151 1.01, Zr104 2.30", "H151": "O150 1.01"}, "bader_charges_e": {"Zr104": 2.71, "O120": -1.26, "O150": -1.25, "H151": 0.66, "sum over the atoms from the gas": 0.0}, "gap_eV": {"r²SCAN+rVV10": 3.25, "HSE06-D3(BJ)": 4.21}, "dipole_e_Å": 0.04, "other_bonds_since_the_reactants": "Zr104–O150 formed"}, {"state": "the path's start", "is": "a minimum", "energy_eV": -1.38, "lengths_Å": {"Zr125–O150": 3.74, "H151–O120": 1.58, "H123–N128": 3.11, "O150–H151": 1.02, "O120–H123": 0.96, "Zr125–N128": 2.07}, "other_bonds_since_the_reactants": "Zr99–O150 and Zr104–O120 formed, and O96–Zr125 and Zr99–O120 parted"}, {"state": "saddle 1", "is": "a saddle", "energy_eV": -1.33, "lengths_Å": {"Zr125–O150": 3.74, "H151–O120": 1.27, "H123–N128": 2.77, "O150–H151": 1.17, "O120–H123": 0.96, "Zr125–N128": 2.07}, "angles_deg": {"H151–O150–Zr125": 86, "N128–Zr125–O150": 68, "O150–H151–O120": 168, "H123–O120–H151": 106, "O120–H123–N128": 129, "Zr125–N128–H123": 102}, "imaginary_wavenumber_per_cm": 505, "stiff_vibrations_per_cm": [1319, 1677, 3643, 3793], "bonded_neighbours_Å": {"O120": "H123 0.96, Zr104 2.18", "H123": "O120 0.96", "Zr125": "O118 1.93, O115 2.02, O108 2.44, O96 2.68, N128 2.07, N140 2.23", "N128": "C129 1.45, C127 1.46, Zr125 2.07", "O150": "H152 0.97, H151 1.17, Zr99 2.17", "H151": "O150 1.17"}, "bader_charges_e": {"O120": -1.25, "H123": 0.57, "Zr125": 2.47, "N128": -1.26, "O150": -1.27, "H151": 0.65}, "gap_eV": {"r²SCAN+rVV10": 3.27, "HSE06-D3(BJ)": 4.22}, "dipole_e_Å": 0.06, "other_bonds_since_the_reactants": "Zr99–O150 and Zr104–O120 formed, and Zr99–O120 parted"}, {"state": "intermediate 1", "is": "a minimum", "energy_eV": -1.45, "lengths_Å": {"Zr125–O150": 3.77, "H151–O120": 1.01, "H123–N128": 2.48, "O150–H151": 1.65, "O120–H123": 0.97, "Zr125–N128": 2.07}, "stiff_vibrations_per_cm": [1641, 2918, 3697, 3738], "bonded_neighbours_Å": {"O120": "H123 0.97, H151 1.01, Zr104 2.31", "H123": "O120 0.97", "Zr125": "O118 1.93, O115 2.04, O108 2.48, O96 2.48, N128 2.07, N140 2.25", "N128": "C129 1.46, C127 1.46, Zr125 2.07", "O150": "H152 0.97, Zr99 2.07", "H151": "O120 1.01"}, "bader_charges_e": {"O120": -1.26, "H123": 0.6, "Zr125": 2.48, "N128": -1.26, "O150": -1.26, "H151": 0.66}, "gap_eV": {"r²SCAN+rVV10": 3.3, "HSE06-D3(BJ)": 4.25}, "dipole_e_Å": 0.04, "other_bonds_since_the_reactants": "Zr99–O150 and Zr104–O120 formed, and Zr99–O120 parted"}, {"state": "saddle 2", "is": "a saddle", "energy_eV": -1.25, "lengths_Å": {"Zr125–O150": 3.76, "H151–O120": 0.97, "H123–N128": 1.37, "O150–H151": 2.12, "O120–H123": 1.17, "Zr125–N128": 2.2}, "angles_deg": {"H151–O150–Zr125": 86, "N128–Zr125–O150": 65, "O150–H151–O120": 130, "H123–O120–H151": 102, "O120–H123–N128": 169, "Zr125–N128–H123": 109}, "imaginary_wavenumber_per_cm": 691, "stiff_vibrations_per_cm": [1357, 1711, 3673, 3689], "bonded_neighbours_Å": {"O120": "H151 0.97, H123 1.17, Zr104 2.20", "H123": "O120 1.17", "Zr125": "O118 1.92, O115 2.04, O96 2.28, O108 2.53, N128 2.20, N140 2.26", "N128": "C129 1.47, C127 1.48, Zr125 2.20", "O150": "H152 0.97, Zr99 2.06", "H151": "O120 0.97"}, "bader_charges_e": {"O120": -1.26, "H123": 0.57, "Zr125": 2.52, "N128": -1.23, "O150": -1.25, "H151": 0.61}, "gap_eV": {"r²SCAN+rVV10": 3.82, "HSE06-D3(BJ)": 4.85}, "dipole_e_Å": 0.21, "other_bonds_since_the_reactants": "Zr99–O150 and Zr104–O120 formed, and Zr99–O120 parted"}, {"state": "intermediate 2", "is": "a minimum", "energy_eV": -1.53, "lengths_Å": {"Zr125–O150": 3.81, "H151–O120": 0.96, "H123–N128": 1.05, "O150–H151": 2.55, "O120–H123": 1.79, "Zr125–N128": 2.35}, "stiff_vibrations_per_cm": [1310, 1527, 2978, 3654, 3789], "bonded_neighbours_Å": {"O120": "H151 0.96, Zr104 2.05", "H123": "N128 1.05", "Zr125": "O118 1.91, O115 2.03, O108 2.28, O96 2.32, N140 2.24, N128 2.35", "N128": "H123 1.05, C129 1.48, C127 1.48, Zr125 2.35", "O150": "H152 0.97, Zr99 2.04", "H151": "O120 0.96"}, "bader_charges_e": {"O120": -1.24, "H123": 0.47, "Zr125": 2.53, "N128": -1.18, "O150": -1.25, "H151": 0.58}, "gap_eV": {"r²SCAN+rVV10": 3.75, "HSE06-D3(BJ)": 4.79}, "dipole_e_Å": 0.39, "other_bonds_since_the_reactants": "Zr99–O150 and Zr104–O120 formed, and Zr99–O120 parted"}, {"state": "saddle 3", "is": "a saddle", "energy_eV": -1.29, "lengths_Å": {"Zr125–O150": 2.79, "H151–O120": 0.96, "H123–N128": 1.06, "O150–H151": 2.74, "O120–H123": 1.69, "Zr125–N128": 2.31}, "angles_deg": {"H151–O150–Zr125": 107, "N128–Zr125–O150": 69, "O150–H151–O120": 96, "H123–O120–H151": 103, "O120–H123–N128": 168, "Zr125–N128–H123": 101}, "imaginary_wavenumber_per_cm": 73, "stiff_vibrations_per_cm": [1343, 1558, 2782, 3705, 3806], "bonded_neighbours_Å": {"O120": "H151 0.96, Zr104 2.06", "H123": "N128 1.06", "Zr125": "O118 1.90, O115 2.03, O96 2.17, N128 2.31, N140 2.31", "N128": "H123 1.06, C129 1.48, C127 1.48, Zr125 2.31", "O150": "H152 0.97, Zr99 2.10", "H151": "O120 0.96"}, "bader_charges_e": {"O120": -1.23, "H123": 0.49, "Zr125": 2.51, "N128": -1.19, "O150": -1.27, "H151": 0.57}, "gap_eV": {"r²SCAN+rVV10": 3.76, "HSE06-D3(BJ)": 4.78}, "dipole_e_Å": 0.43, "other_bonds_since_the_reactants": "Zr99–O150 and Zr104–O120 formed, and Zr99–O120 parted"}, {"state": "the path's end", "is": "a minimum", "energy_eV": -1.32, "lengths_Å": {"Zr125–O150": 2.41, "H151–O120": 0.96, "H123–N128": 1.05, "O150–H151": 2.79, "O120–H123": 1.7, "Zr125–N128": 2.33}, "stiff_vibrations_per_cm": [1350, 1560, 2837, 3711, 3811], "bonded_neighbours_Å": {"O120": "H151 0.96, Zr104 2.05", "H123": "N128 1.05", "Zr125": "O118 1.90, O115 2.04, O96 2.17, O150 2.41, N128 2.33, N140 2.39", "N128": "H123 1.05, C129 1.47, C127 1.48, Zr125 2.33", "O150": "H152 0.97, Zr99 2.19, Zr125 2.41", "H151": "O120 0.96"}, "bader_charges_e": {"O120": -1.23, "H123": 0.49, "Zr125": 2.52, "N128": -1.18, "O150": -1.28, "H151": 0.56}, "gap_eV": {"r²SCAN+rVV10": 3.58, "HSE06-D3(BJ)": 4.58}, "dipole_e_Å": 0.4, "other_bonds_since_the_reactants": "Zr99–O150 and Zr104–O120 formed, and Zr99–O120 parted"}, {"state": "the surface after the step", "is": "a minimum", "lengths_Å": {"Zr125–O150": 2.22, "H151–O120": 0.96, "O150–H151": 2.49}, "stiff_vibrations_per_cm": [3745, 3843], "bonded_neighbours_Å": {"O120": "H151 0.96, Zr104 2.00", "Zr125": "O118 1.87, O115 2.05, O96 2.11, O150 2.22, N140 2.38", "O150": "H152 0.97, Zr125 2.22, Zr99 2.33", "H151": "O120 0.96"}, "bader_charges_e": {"O120": -1.22, "Zr125": 2.5, "O150": -1.28, "H151": 0.57}, "gap_eV": {"r²SCAN+rVV10": 3.56, "HSE06-D3(BJ)": 4.54}, "band_edges_from_the_vacuum_eV": {"r²SCAN+rVV10": {"highest_filled": -5.38, "lowest_empty": -1.82}, "HSE06-D3(BJ)": {"highest_filled": -6.02, "lowest_empty": -1.48}}, "dipole_e_Å": 0.24, "other_bonds_since_the_reactants": "Zr99–O150 and Zr104–O120 formed, and Zr99–O120 parted"}, {"state": "the leaving gas", "is": "a molecule of C₃H₉N", "lengths_Å": {"H123–N128": 1.01}, "stiff_vibrations_per_cm": [1473, 3492], "bonded_neighbours_Å": {"H123": "N128 1.01", "N128": "H123 1.01, C129 1.45, C127 1.45"}, "bader_charges_e": {"H123": 0.33, "N128": -1.03}, "homo_lumo_gap_eV": {"r²SCAN+rVV10": 5.15, "HSE06-D3(BJ)": 5.6}}]}, "structures": {"about": "Positions in Å of the reacting groups and the atoms that hold them, with the vacuum along +z. The slab is periodic in its plane, so two bonded atoms may be printed a cell apart. The minima and saddles are r²SCAN+rVV10's.", "the path's start": "O96 0.90 7.58 14.31; Zr99 2.01 5.74 14.25; Zr104 5.01 7.29 14.86; O108 -1.66 9.14 15.11; O115 1.07 9.96 15.66; O118 -0.59 7.14 16.62; O120 4.13 7.14 16.77; H123 3.92 8.02 17.09; Zr125 -0.05 8.96 16.96; C126 0.88 7.95 20.89; C127 1.23 7.59 19.45; N128 1.26 8.73 18.54; C129 2.34 9.65 18.82; H130 -0.10 8.43 20.93; H131 1.61 8.64 21.32; H132 0.85 7.06 21.51; H133 2.22 7.09 19.43; H134 0.51 6.86 19.07; H135 3.29 9.10 18.97; H136 2.18 10.26 19.72; H137 2.48 10.34 17.98; N140 -1.11 10.89 17.14; O150 1.93 5.83 16.47; H151 2.77 6.33 16.78; H152 1.10 6.28 16.76", "saddle 1": "O96 0.91 7.61 14.59; Zr99 2.01 5.73 14.31; Zr104 5.02 7.28 14.82; O108 -1.62 9.12 15.04; O115 1.13 10.05 15.63; O118 -0.78 7.09 16.65; O120 3.99 7.08 16.74; H123 3.70 7.94 17.06; Zr125 0.04 8.83 16.81; C126 0.91 7.84 20.74; C127 1.31 7.45 19.32; N128 1.35 8.58 18.39; C129 2.42 9.51 18.70; H130 -0.08 8.31 20.76; H131 1.62 8.54 21.19; H132 0.88 6.96 21.38; H133 2.29 6.95 19.34; H134 0.58 6.73 18.94; H135 3.37 8.98 18.88; H136 2.22 10.12 19.59; H137 2.58 10.20 17.86; N140 -1.03 10.77 17.10; O150 2.03 5.68 16.48; H151 2.97 6.33 16.73; H152 1.21 6.05 16.85", "saddle 2": "O96 0.93 7.64 14.77; Zr99 2.01 5.69 14.40; Zr104 5.01 7.29 14.82; O108 -1.59 9.08 14.99; O115 1.20 10.09 15.58; O118 -0.80 7.07 16.66; O120 3.91 7.15 16.72; H123 3.01 7.74 17.17; Zr125 0.25 8.67 16.68; C126 0.86 7.70 20.06; C127 1.92 7.35 19.03; N128 2.04 8.33 17.93; C129 2.78 9.53 18.37; H130 -0.13 7.77 19.60; H131 1.07 8.64 20.57; H132 0.80 6.92 20.83; H133 2.89 7.24 19.51; H134 1.68 6.38 18.57; H135 3.78 9.24 18.72; H136 2.28 10.07 19.18; H137 2.90 10.21 17.52; N140 -0.88 10.58 17.11; O150 1.81 5.26 16.40; H151 3.64 6.23 16.85; H152 0.93 5.53 16.71", "saddle 3": "O96 0.88 7.69 14.65; Zr99 2.03 5.72 14.44; Zr104 5.05 7.30 14.86; O108 -1.64 9.09 14.87; O115 1.26 10.04 15.60; O118 -0.87 7.19 16.64; O120 4.45 7.22 16.83; H123 3.06 7.89 17.51; Zr125 0.54 8.46 16.65; C126 0.92 7.65 20.08; C127 2.16 7.38 19.24; N128 2.32 8.33 18.12; C129 2.89 9.62 18.54; H130 0.01 7.62 19.47; H131 0.96 8.62 20.58; H132 0.81 6.88 20.85; H133 3.06 7.41 19.87; H134 2.10 6.39 18.80; H135 3.86 9.46 19.02; H136 2.23 10.14 19.23; H137 3.03 10.25 17.65; N140 -0.76 10.31 17.13; O150 1.74 5.94 16.51; H151 4.40 6.29 17.09; H152 0.81 5.76 16.67", "the path's end": "O96 0.87 7.68 14.58; Zr99 2.03 5.74 14.42; Zr104 5.06 7.30 14.87; O108 -1.66 9.09 14.83; O115 1.28 10.00 15.60; O118 -0.88 7.24 16.62; O120 4.50 7.24 16.84; H123 3.15 7.98 17.56; Zr125 0.66 8.36 16.63; C126 1.09 7.73 20.19; C127 2.30 7.48 19.32; N128 2.41 8.41 18.17; C129 2.93 9.73 18.56; H130 0.16 7.68 19.60; H131 1.13 8.70 20.68; H132 1.02 6.97 20.97; H133 3.22 7.54 19.91; H134 2.26 6.48 18.89; H135 3.92 9.62 19.03; H136 2.26 10.24 19.25; H137 3.04 10.34 17.66; N140 -0.72 10.26 17.12; O150 1.73 6.21 16.54; H151 4.46 6.32 17.13; H152 0.87 5.80 16.70"}, "notes_on_the_results": {"doubts": ["The prepared surface is metastable. ", "This path's product lies 1.3 eV above the lowest that was found in r²SCAN+rVV10, so the rise to it is this path's alone, and the step's may be far lower.", "The barrier counts from intermediate 2, in which a bond has already changed, and which lies 0.10 eV below the whole adsorbed gas."]}, "run_times": ["search for the lowest product with the learned potential PET-MAD and D3(BJ), 3 runs (152 to 175 atoms): 705 to 983 s each on 16 vCPUs (AMD EPYC).", "first guesses at the step's saddles with the learned potential PET-MAD and D3(BJ), 3 runs (152 to 175 atoms): 602 to 921 s each on 16 vCPUs (AMD EPYC, Intel Xeon).", "relaxations with a learned potential, and not DFT, 4 runs (139 to 162 atoms): 23 to 61 s each on one shared H100.", "checks of the proposed structures with the learned potential PET-MAD and D3(BJ), 4 runs (152 to 175 atoms): 76 to 755 s each on 8 vCPUs (AMD EPYC, Intel Xeon).", "r²SCAN+rVV10 relaxation in our DFT code, with the learned potential PET-MAD choosing the steps, 22 runs (126 to 162 atoms): 37 to 288 s each on 16 vCPUs (AMD EPYC, Intel Xeon).", "r²SCAN+rVV10 single point in our DFT code, with a search for lower electronic states, 29 runs (126 to 162 atoms): 74 to 502 s each on 16 vCPUs (AMD EPYC, Intel Xeon, Intel Xeon 6975P-C).", "r²SCAN+rVV10 relaxation of a molecule in our DFT code, with the learned potential PET-MAD choosing the steps (49 atoms): 73 s on 16 vCPUs (AMD EPYC).", "r²SCAN+rVV10 single point of a molecule in our DFT code, with a search for lower electronic states (49 atoms): 75 s on 16 vCPUs (AMD EPYC).", "relaxations with the learned potential PET-MAD and D3(BJ), 3 runs (139 to 162 atoms): 96 to 322 s each on 16 vCPUs (AMD EPYC, Intel Xeon).", "search for the step's paths with the learned potential PET-MAD and D3(BJ) (152 atoms): 6,478 s on 16 vCPUs (AMD EPYC).", "searches for saddles and their ends with a learned potential, and not DFT, 3 runs (152 atoms): 9 to 281 s each on one shared H100.", "turning groups about their bonds, with no energies: 4 s on 4 vCPUs (AMD EPYC).", "r²SCAN+rVV10 relaxation of a molecule in our DFT code, with the learned potential PET-MAD choosing the steps, 3 runs (3 to 13 atoms): 12 to 41 s each on 8 vCPUs (AMD EPYC, Intel Xeon).", "r²SCAN+rVV10 single point of a molecule in our DFT code, with a search for lower electronic states, 3 runs (3 to 13 atoms): 15 to 39 s each on 8 vCPUs (AMD EPYC, Intel Xeon).", "r²SCAN+rVV10 search for saddles and their ends in our DFT code, with the learned potential PET-MAD choosing the steps (152 atoms): 1,751 s on 16 vCPUs (AMD EPYC).", "rev-vdW-DF2 single point in our DFT code, with a search for lower electronic states, 2 runs (139 to 149 atoms): 60 to 135 s each on 16 vCPUs (AMD EPYC, Intel Xeon).", "RPBE single point in our DFT code, with a search for lower electronic states, 2 runs (139 to 149 atoms): 38 to 67 s each on 16 vCPUs (AMD EPYC, AMD EPYC 9755).", "HSE06-D3(BJ) single point in our DFT code, with a search for lower electronic states, 2 runs (139 to 149 atoms): 21 to 22 s each on one H100.", "ωB97M-V single point in our DFT code, with a search for lower electronic states, 2 runs (139 to 149 atoms): 44 s each on one H100.", "rev-vdW-DF2 single point of a molecule in our DFT code, with a search for lower electronic states, 2 runs (3 to 13 atoms): 11 to 27 s each on 8 vCPUs (AMD EPYC, Intel Xeon).", "RPBE single point of a molecule in our DFT code, with a search for lower electronic states, 2 runs (3 to 13 atoms): 6 to 16 s each on 8 vCPUs (AMD EPYC, Intel Xeon).", "HSE06-D3(BJ) single point of a molecule in our DFT code, with a search for lower electronic states, 2 runs (3 to 13 atoms): 12 to 33 s each on 8 vCPUs (AMD EPYC, Intel Xeon).", "ωB97M-V single point of a molecule in our DFT code, with a search for lower electronic states, 2 runs (3 to 13 atoms): 34 to 69 s each on 8 vCPUs (AMD EPYC).", "rev-vdW-DF2 single points on 8 structures in our DFT code, with a search for lower electronic states (152 atoms): 1,972 s on 16 vCPUs (Intel Xeon).", "RPBE single points on 8 structures in our DFT code, with a search for lower electronic states (152 atoms): 722 s on 16 vCPUs (Intel Xeon).", "HSE06-D3(BJ) single points on 8 structures in our DFT code, with a search for lower electronic states (152 atoms): 151 s on one H100.", "ωB97M-V single points on 8 structures in our DFT code, with a search for lower electronic states (152 atoms): 326 s on one H100.", "r²SCAN+rVV10 force constants by finite differences in our DFT code, 9 runs (139 to 152 atoms): 686 to 3,788 s each on 16 vCPUs (AMD EPYC, Intel Xeon, Intel Xeon 6975P-C).", "r²SCAN+rVV10 force constants by finite differences in our DFT code, 2 runs (3 to 13 atoms): 35 to 102 s each on 8 vCPUs (AMD EPYC, AMD EPYC 9755)."]}